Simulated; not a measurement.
{"formula": "ZrTi4N2", "space_group": "R-3m", "property": "electron–phonon coupling and superconductivity", "method": {"name": "An attempt at harmonic phonons and their coupling to the electrons by linear response in r²SCAN, without spin–orbit coupling", "program": "dft", "known_error": "In our tests, several metals that have been made had an imaginary phonon in PBEsol, and of the 48 that didn't, three had one in r²SCAN."}, "notes": ["The run wasn't on the structure given, but on the one to which it relaxes again in r²SCAN without moments."], "caution": "The crystal's structure or ground state is in some doubt; see the notes after the results.", "values": {"electron_phonon_coupling_lambda": null, "superconducting_temperature_K": null}, "structure": {"cell": {"a": 3.007, "c": 37.356}, "sites": [["Zr", "3a", 0, 0, 0], ["Ti", "6c", 0, 0, 0.1334], ["Ti", "6c", 0, 0, 0.4053], ["N", "6c", 0, 0, 0.2312]], "relaxed_in": "r²SCAN", "starting_structure": "a calculated one from the Alexandria database"}, "ground_state": {"method": "r²SCAN", "program": "dft", "energy_above_hull_meV_per_atom": 102, "magnetic_order": "antiferromagnetic", "kind_of_order_is_decided_in_this_method": false}, "notes_on_the_results": {"notes": ["No value is given. The ground state has moments, which a run in PBEsol didn't keep, and this calculation is of the crystal without them.", "In r²SCAN it has an imaginary harmonic phonon, of 6.6i meV at Γ. The crystal may distort, or be held by its atoms' own motion, or the functional may be wrong. Over the two modes of that frequency, Ti has 66% of the atoms' mean square displacement and N 34%. That displacement is 100% in the plane of a and b. Ti moves almost rigidly with its nearest neighbours (N).", "The remaining notes are on the crystal's structure and ground state.", "The magnetic order is undecided, since the lowest states are too close to rank with confidence. DFT often gives a metal weak moments that the real one lacks, so this one's may not be real."]}, "run_times": {"this_property": ["r²SCAN single point, 2 runs (7 atoms): 6 s (121 k-points) and 25 s (1,024 k-points) on 4 vCPUs.", "r²SCAN relaxation (7 atoms, 400 k-points, 6 steps): 10 s on 4 vCPUs (Intel Xeon 6975P-C).", "r²SCAN DFPT electron–phonon coupling with its ground state, Boltzmann resistivity and Eliashberg equations, stopped early after an imaginary phonon (7 atoms, 432 k-points, 16-point q-mesh): 82 s on 60 vCPUs (Intel Xeon).", "Together these used 85 vCPU-minutes."]}}